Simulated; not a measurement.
{"formula": "ZrGeTe4", "space_group": "Cmc2_1", "property": "point defect", "of": {"defect": "I on Te's site", "site": ["Te", "4a", 0, 0.2217, 0.4233]}, "method": {"name": "HSE06 supercell at one k-point, with the atoms held where r²SCAN+rVV10 left them after a search in PBEsol, and corrected for its size", "program": "VASP 6.6.1, with our DFT code for the band gap and the permittivities, and pydefect 0.10.1 for the correction"}, "notes": ["Charges from +3 to −1 were calculated, in a supercell of 48 atoms whose images lie 10.1 Å apart. There, at one mean-value k-point, away from Γ, VASP relaxed 18 defect structures with PBEsol, and then, with r²SCAN+rVV10, the best at each charge that the defect held. A relaxation stops, often at its first step in the second functional, once it is predicted to gain under 4 meV more in the first or 8 meV in the second, and that gain is counted. One that runs out of steps may have up to 50 meV left. The size correction (after Kumagai and Oba) uses a static permittivity of 11 to 21 by axis. Of three sites it is on the one that is lowest at a charge of +1, by 0.17 and 0.54 eV in PBEsol. Its other charges were started only there, and on another site its levels may differ. Of the four sites that Te has, only three were calculated.", "Only the nearest neighbours are listed, so longer bonds may be left out."], "caution": "Some of these results are doubtful; see the notes after them.", "structure": {"cell": {"a": 4.007, "b": 16.194, "c": 11.078}, "sites": [["Zr", "4a", 0, 0.1529, 0], ["Ge", "4a", 0, 0.2716, 0.1911], ["Te", "4a", 0, 0.1208, 0.7264], ["Te", "4a", 0, 0.2217, 0.4233], ["Te", "4a", 0, 0.3994, 0.6859], ["Te", "4a", 0, 0.4815, 0.4698]], "relaxed_in": "r²SCAN+rVV10", "starting_structure": "a measured one from the Crystallography Open Database"}, "values": {"host_band_gap_eV": 0.75}, "ground_state": {"method": "r²SCAN+rVV10", "program": "our DFT code", "energy_above_hull_meV_per_atom": 0, "magnetic_order": "none"}, "notes_on_the_results": {"notes": ["VASP then ran HSE06 on three of the defect's structures and on the perfect cell, with the atoms held. Those are the states that were stable in r²SCAN or might become so, and the hybrid hasn't tested any other charge. The valence-band top is the perfect cell's highest level, moved by r²SCAN's step from its k-point to the true top, and the gap of 0.7 eV is HSE06's by our DFT code. These values leave out spin–orbit coupling, which narrows the ground state's gap by 0.09 eV.", "A charge of −1 isn't counted, since its last carriers may belong to the host, and stay near the defect only in so small a cell. But it may be a real state of the defect.", "As the Fermi level rises through the gap, the defect's charge seems to go from +1 to −1. (+1/−1) isn't settled, and came out 0.72 eV above the valence-band top and 0.03 eV below the conduction-band bottom. It takes more than one electron at once, but there the charge 0 lies 0.01 eV higher by a hydrogen-like estimate, so near that a negative U isn't shown.", "Counting from the valence-band top, the study from r²SCAN+rVV10's energies, in the same gap, has (+1/0) shallow, about 0.021 eV from the conduction-band bottom by a hydrogen-like model.", "At a charge of +1, it has 1 Ge at 2.87 Å and 2 Zr at 3.03 Å, where Te had 1 Ge at 2.70 Å and 2 Zr at 2.98 Å. At a charge of −1, it has 1 Ge at 2.93 Å and 2 Zr at 3.03 to 3.11 Å, where Te had 1 Ge at 2.70 Å and 2 Zr at 2.98 Å.", "In HSE06 some of the charge is in a band at a charge of 0, so that state is left out.", "The remaining notes are on the crystal's structure and ground state.", "In r²SCAN+rVV10, a gap as narrow as this crystal's is often half the real one, or less."], "on_the_method": {"known_error": "Twenty donors' levels were 0.13 eV from measured ones on average, but the eight deeper than 0.1 eV were 0.3 off and the worst 1.2."}}, "run_times": {"this_property": ["Our DFT code, r²SCAN single point, 2 runs (12 atoms): 9 s (24 k-points) and 18 s (120 k-points) on 4 vCPUs (AMD EPYC).", "Our DFT code, r²SCAN single point with band energies (12 atoms, 81 k-points, bands at 100 k-points): 24 s on 16 vCPUs (AMD EPYC).", "Our DFT code, r²SCAN single point with band energies (12 atoms, 81 k-points, bands at 18 k-points): 30 s on 4 vCPUs (AMD EPYC).", "Our DFT code, HSE06 single point with band energies (12 atoms, 81 k-points, bands at 4 k-points): 2.9 min on 32 vCPUs (AMD EPYC).", "Our DFT code, r²SCAN single point with band energies (12 atoms, 81 k-points, bands at 4 k-points): 23 s on 4 vCPUs (AMD EPYC).", "Our DFT code, r²SCAN DFPT Γ-point phonons, permittivity and Born charges with their ground state (12 atoms, 120 k-points, further k-points of its own for the field's response): 3.2 min on 16 vCPUs (AMD EPYC).", "pydefect, finite-size charge corrections, 19 runs: 2 to 3 s each on 4 vCPUs, summing to 40 s.", "Its runs, timed or not, include those on the perfect crystal, and the semilocal search for the defect's structures."]}}